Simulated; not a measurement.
{"formula": "YMg4Pd2", "space_group": "P4_2/mnm", "property": "plasma frequency and Fermi velocity", "method": {"name": "r²SCAN", "program": "The DFT code and BoltzTraP2 26.3.1", "known_error": "In our tests on 28 metals, its plasma frequencies missed the measured ones by 13% in the median and were mostly too high, most of all in the magnets Fe and FeSn, at 1.7 and 2.6 times the measured."}, "notes": ["BoltzTraP2 interpolated the bands from 3234 irreducible k-points. The sums over the Fermi surface are at 300 K, without spin–orbit coupling. The plasma frequency is Drude's, unscreened. All electrons are taken to have one mean free path λ, which isn't calculated. Correlations that make electrons heavier are left out."], "values": {"plasma_frequency_eV": 4.37, "rms_fermi_velocity_1e5_m_per_s": 5.43, "resistivity_times_mean_free_path_1e-16_ohm_m2": 15.1, "lowest_plasma_frequency_eV": 4.24, "highest_plasma_frequency_eV": 4.64, "resistivity_times_mean_free_path_along_best_axis_1e-16_ohm_m2": 15.1, "resistivity_times_mean_free_path_along_worst_axis_1e-16_ohm_m2": 15.1}, "structure": {"cell": {"a": 8.702, "c": 3.824}, "sites": [["Y", "2a", 0, 0, 0], ["Mg", "8i", 0.1692, 0.593, 0], ["Pd", "4f", 0.3149, 0.3149, 0]], "relaxed_in": "r²SCAN", "starting_structure": "a calculated one from the Alexandria database"}, "ground_state": {"method": "r²SCAN", "program": "dft", "energy_above_hull_meV_per_atom": 47, "magnetic_order": "none"}, "notes_on_the_results": {"notes": ["The plasma frequency is 4.24 eV in the ab plane and 4.64 along c, with a root mean square of 4.37. On their own k-mesh, these sums have 0.51 states per eV and atom at the Fermi level."]}, "run_times": {"this_property": ["r²SCAN single point with band energies, 14 runs (14 atoms, 160 k-points): from 4 s (bands at 40 k-points) to 84 s (bands at 1,078 k-points) on 16 vCPUs, summing to 7.9 min.", "BoltzTraP2, band interpolation and Boltzmann transport, 5 runs (14 atoms, 8 bands): from 3 s (40 irreducible k-points) to 16 s (1,224 irreducible k-points) on 4 vCPUs, summing to 40 s.", "BoltzTraP2, band interpolation and Boltzmann transport (14 atoms, 8 bands, 3,234 irreducible k-points): 55 s on 32 vCPUs (AMD EPYC).", "Together these used 2.6 vCPU-hours."]}}